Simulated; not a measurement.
{"formula": "TaNi3S4", "space_group": "P-43m", "property": "orbital make-up of the electronic states", "method": {"name": "r²SCAN, with Löwdin's projections of the states", "program": "our DFT code", "known_error": "In our tests on 61 crystals, our DFT code and VASP agreed within 0.05 eV on a centre and 1 point on a share nine times in ten, but another choice of orbitals often changes a share by 10 to 60% of itself, and typically moves a centre by 0.1 eV, or by 0.3 for an early metal's d and 0.7 for a metal's p."}, "notes": ["Our DFT code projects the states on free atoms' orbitals, made orthogonal by Löwdin's method, and our own script averages over energy, so counts and shares are approximate.", "A shell's centre is the mean energy of the middle 80% of its filled states, over all its element's atoms, and its marks are the means around their 10% and 90% points. Its count includes its share of the bonds, so a formally empty shell has one too.", "Energies are from the Fermi level, and states are counted down to −12 eV, or −17 for Ta 5d and S 3p. A shell may have gaps between its marks, so its centre is a mean and needn't be a level. Weight in a distant band can pull a mark far out, and the centre too.", "Densities of states are of both spins, and are converged to about 5%, except beside narrow peaks and in dips. Those at the Fermi level are averaged over about 0.1 eV, so beside a steep edge they take in its tail.", "The rest of the states lies in shells that aren't named, such as most elements' outer s, or in no orbital, as between the atoms. Most metals' empty p shells aren't projected on, so their neighbours' counts and shares take in part of that weight.", "These states are calculated without spin–orbit coupling, which would split Ta 5d.", "The remaining notes are on the crystal's structure and ground state.", "Without a U, r²SCAN can turn an insulating sulfide or selenide with moments into a metal, as r²SCAN did GaV₄S₈ in our tests, though most such metals had no gap in HSE06 either.", "r²SCAN can give a metal moments that are too large, or that the real one lacks, and can choose the wrong order."], "values": {"filled_shells": {"Ni 3d": {"electrons_per_atom": 8.7, "centre_eV": -1.86, "lower_mark_eV": -4.3, "upper_mark_eV": -0.6}, "Ta 5d": {"electrons_per_atom": 4.2, "centre_eV": null, "lower_mark_eV": null, "upper_mark_eV": -1.0}, "S 3p": {"electrons_per_atom": 4.5, "centre_eV": -4.28, "lower_mark_eV": -5.9, "upper_mark_eV": -1.7}}, "states_at_the_fermi_level_per_eV_per_atom": 0.32, "mean_states_per_eV_per_atom_in_ranges_from_the_fermi_level": {"−1.5 to 0 eV": 1.19, "−0.3 to 0 eV": 0.3, "0 to 0.3 eV": 0.4, "0 to 1.5 eV": 0.25}, "shares_at_the_fermi_level_percent": {"Ni 3d": 76, "S 3p": 17, "Ta 5d": 3, "the rest": 4}, "states_at_the_fermi_level_per_eV_per_atom_of_its_element": {"Ni 3d": 0.66, "Ta 5d": 0.088, "S 3p": 0.11}}, "structure": {"cell": {"a": 5.349}, "sites": [["Ni", "3c", 0, 0.5, 0.5], ["Ta", "1b", 0.5, 0.5, 0.5], ["S", "4e", 0.2513, 0.2513, 0.2513]], "relaxed_in": "r²SCAN", "starting_structure": "a calculated one from the Alexandria database"}, "ground_state": {"method": "r²SCAN", "program": "our DFT code", "energy_above_hull_meV_per_atom": 104, "magnetic_order": "ferromagnetic"}, "notes_on_the_results": {"notes": ["Part of Ta 5d lies far down, among the s bands, which pull its lower mark down to −9.8 eV, and can pull its centre too, which comes out at −3.91 eV, so neither is given as a value.", "Within 1.5 eV of the Fermi level the density of states, per eV and atom and averaged over about 0.1 eV, is highest (2.17) at −1.35 eV. It stays above half of that from −1.53 to −0.98 eV, which reaches beyond those 1.5 eV. Within 1.5 eV of the Fermi level it is lowest (0.000) at +1.35 eV."]}, "run_times": {"this_property": ["Our DFT code, r²SCAN single point with density of states (8 atoms, 6×6×6 k-mesh, 12×12×12 k-mesh for the density of states, spin-polarised): 1.7 min on 4 vCPUs (Intel Xeon)."]}}